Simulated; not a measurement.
{"formula": "CaRuZn3", "space_group": "Cmcm", "property": "electric field gradients and quadrupole couplings", "method": {"name": "r²SCAN", "program": "dft", "known_error": "In our tests on 74 crystals, 83 quadrupole couplings of various elements lay typically 10% from the measured ones, and within 25% four times in five, though small ones can be far off."}, "notes": ["The gradients are for atoms at rest. Vzz is the tensor's principal value of largest size. A coupling is the size of eQVzz/h, for the isotope's tabulated quadrupole moment Q (Stone, IAEA, INDC(NDS)-0833, 2021). A site's number counts its element's sites in the structure's order."], "caution": "Some of these results are doubtful; see the notes after them.", "structure": {"cell": {"a": 5.672, "b": 12.229, "c": 5.091}, "sites": [["Ca", "4c", 0, 0.4005, 0.25], ["Ru", "4a", 0, 0, 0], ["Zn", "4c", 0, 0.8101, 0.25], ["Zn", "8g", 0.2293, 0.1501, 0.25]], "relaxed_in": "r²SCAN", "starting_structure": "a calculated one from the Alexandria database"}, "values": {"sites": {"Ca": {"Vzz_1e21_V_per_m2": -3.52, "asymmetry": 0.13, "isotope": "43Ca", "quadrupole_coupling_size_MHz": 3.48, "highest_NQR_line_MHz": 0.744}, "Ru": {"Vzz_1e21_V_per_m2": -2.3, "asymmetry": 0.2, "isotope": "101Ru", "quadrupole_coupling_size_MHz": 25.6, "highest_NQR_line_MHz": 7.61}, "Zn1": {"Vzz_1e21_V_per_m2": -6.11, "asymmetry": 0.08, "Vzz_axis": "along b", "isotope": "67Zn", "quadrupole_coupling_size_MHz": 18.0, "highest_NQR_line_MHz": 5.4}, "Zn2": {"Vzz_1e21_V_per_m2": -7.89, "asymmetry": 0.41, "Vzz_axis": "towards a neighbouring Zn", "isotope": "67Zn", "quadrupole_coupling_size_MHz": 23.3, "highest_NQR_line_MHz": 6.77}}}, "ground_state": {"method": "r²SCAN", "program": "dft", "energy_above_hull_meV_per_atom": 69, "magnetic_order": "none"}, "notes_on_the_results": {"notes": ["At Ca and Ru, a coarser mesh of k-points may change the gradient by up to a quarter, or by 0.04 × 10²¹ V/m² where it is small."]}, "run_times": {"this_property": ["r²SCAN single point with electric field gradients, 2 runs (10 atoms): 18 s (1,080 k-points) and 22 s (2,160 k-points) on 16 vCPUs."]}}